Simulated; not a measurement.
{"formula": "Zr5Ge3", "space_group": "P6_3/mcm", "property": "relaxed structure and ground state", "method": {"name": "RPBE", "program": "dft", "in_general": "The crystal is relaxed with density functional theory in a plane-wave PAW code, using RPBE, a GGA functional, with spin. DFT starts from a learned potential's guess (PET-MAD or PET-OMat) where that lies near the starting structure, and from the starting structure too where the guess goes far. A few collinear magnetic orders are tried wherever a moment survives, and the relaxation keeps the starting symmetry unless such an order lowers it. All this is at 0 K, for perfectly ordered crystals, without zero-point energy, spin–orbit coupling, a Hubbard U or long-range dispersion forces."}, "values": {"volume_Å3_per_atom": 20.36, "density_g_per_cm3": 6.87, "formation_energy_eV_per_atom": -0.781, "band_gap_eV": 0.0, "magnetic_order": "none"}, "structure": {"cell": {"a": 8.146, "c": 5.67}, "sites": [["Zr", "4d", "1/3", "2/3", 0], ["Zr", "6g", 0.2537, 0, 0.25], ["Ge", "6g", 0.6117, 0, 0.25]], "relaxed_in": "RPBE", "starting_structure": "a calculated one from the Materials Project", "before_relaxation": {"space_group": "P6_3/mcm", "cell": {"a": 8.077, "c": 5.62}, "sites": [["Zr", "4d", "1/3", "2/3", 0], ["Zr", "6g", 0.2541, 0, 0.25], ["Ge", "6g", 0.6119, 0, 0.25]]}}, "notes_on_the_results": {"notes": ["Relaxed Zr₅Ge₃: space group P6_3/mcm, 16 atoms in the primitive cell, 20.36 Å³ per atom, 6.87 g/cm³", "Neighbours: Zr1 has 8 Zr (2 at 2.83 and 6 at 3.40 Å) and 6 Ge at 2.89 Å. Zr2 has 5 Ge (2 at 2.78, 1 at 2.92 and 2 at 3.04 Å) and 10 Zr (4 at 3.40, 4 at 3.51 and 2 at 3.58 Å). Ge has 9 Zr at 2.78 to 3.04 Å. The shortest Ge–Ge distance is 3.37 Å.", "Formation energy: −0.781 eV per atom, from hcp Zr (space group P6_3/mmc) and Ge (space group Fd-3m).", "Magnetism: no moments. No lower state came from starting with parallel spins.", "Band gap (RPBE): none, so it is a metal. The density of states at the Fermi level, averaged over about 0.1 eV, is 0.47 per eV per atom."]}, "run_times": {"this_calculation": ["RPBE single point, 5 runs (16 atoms): from 8 s (175 k-points, light settings) to 22 s (324 k-points) on 4 vCPUs (AMD EPYC), summing to 71 s.", "RPBE relaxation, 2 runs (16 atoms): 11 s (324 k-points, 3 steps) and 14 s (175 k-points, 5 steps) on 16 vCPUs (AMD EPYC).", "RPBE single point with band energies (16 atoms, 175 k-points, bands at 78 k-points): 8 s on 16 vCPUs (AMD EPYC).", "Together these used 14 vCPU-minutes."]}}